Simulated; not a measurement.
{"formula": "Ca2HfMoO6", "space_group": "P2_1/c", "property": "phonon spectrum", "method": {"name": "harmonic phonons by finite displacements in r²SCAN+U", "program": "The DFT code for the forces and phonopy 4.13 for the interpolation, with our own scripts for the force constants and sums", "known_error": "In our tests of r²SCAN on magnetic insulators, mostly with a U, the highest optical frequency at Γ, without any longitudinal shift, was typically 1% from the measured one and at worst 35% (17 crystals), and the entropy, which lacks the spins' part, up to 22% too low (4)."}, "notes": ["The force constants are from frozen waves at 8 distinct wavevectors, on a superlattice that is at least 11 Å across.", "Its magnetic state has less symmetry than its space group, as has any distortion that comes with it, which can split modes, and where it makes two kinds of one named point, the softer is listed.", "The LO–TO splitting is from Born charges and ε∞ found by perturbation theory with PBEsol+U, on the crystal as relaxed in PBEsol+U, with a U of 4.38 eV on Mo, so the longitudinal modes and the highest frequency are less sure than the rest.", "The sums over the modes are given whether or not the crystal survives to each temperature, and leave out anharmonicity, thermal expansion and the spins' part.", "An instability between the calculated wavevectors could be missed, as could a weak one to a uniform strain.", "The Debye temperature is that of a Debye spectrum with the same mean frequency, and can lie far from the usual one, which rests on the sound waves.", "The dispersion's lines are in the reciprocal axes of the conventional cell, and run from Γ up to the wave that doubles the primitive cell. A point with * is interpolated, which is least sure for the lowest branches, and can make a real mode imaginary. At ζ = 0 the longitudinal modes have their shift for that direction.", "Wavevectors q are in the reciprocal axes of the conventional cell.", "The values leave out spin–orbit coupling.", "The remaining notes are on the crystal's structure and ground state.", "The gap in r²SCAN+U may be too narrow, but a U on Mo or W can also open a gap in a crystal that is really a metal.", "r²SCAN+U can choose the wrong magnetic order, or give one to a crystal that really has none."], "values": {"has_imaginary_modes": false, "highest_frequency_cm-1": 792, "optical_frequencies_at_gamma_cm-1": [88, 102, 124, 133, 143, 150, 163, 168, 169, 173, 177, 183, 195, 198, 207, 210, 216, 220, 228, 238, 240, 246, 254, 256, 268, 284, 290, 298, 300, 304, 317, 345, 348, 351, 352, 355, 356, 385, 405, 409, 411, 411, 430, 452, 456, 499, 508, 520, 524, 533, 540, 578, 606, 630, 745, 764, 792], "frequencies_at_zone_boundary_cm-1": {"q = (0, 0, 1/2)": [64, 64, 77, 77, 123, 123, 135, 135, 156, 156, 174, 174, 183, 183, 186, 186, 200, 200, 207, 207, 223, 223, 243, 243, 260, 260, 270, 270, 284, 284, 301, 301, 316, 316, 336, 336, 357, 357, 370, 370, 394, 394, 430, 430, 436, 436, 455, 455, 504, 504, 534, 534, 558, 558, 619, 619, 737, 737, 779, 779], "q = (1/2, 1/2, 1/2)": [79, 79, 91, 91, 120, 120, 135, 135, 146, 146, 148, 148, 157, 157, 190, 190, 208, 208, 209, 209, 226, 226, 229, 229, 253, 253, 262, 262, 284, 284, 309, 309, 313, 313, 358, 358, 366, 366, 371, 371, 384, 384, 397, 397, 456, 456, 463, 463, 510, 510, 520, 520, 536, 536, 598, 598, 739, 739, 773, 773], "q = (0, 1/2, 1/2)": [89, 89, 112, 112, 114, 114, 127, 127, 139, 139, 165, 165, 186, 186, 196, 196, 210, 210, 218, 218, 232, 232, 246, 246, 247, 247, 270, 270, 272, 272, 311, 311, 313, 313, 334, 334, 355, 355, 378, 378, 388, 388, 416, 416, 447, 447, 464, 464, 546, 546, 547, 547, 572, 572, 593, 593, 747, 747, 774, 774], "q = (1/2, 0, 1/2)": [89, 89, 100, 100, 113, 113, 136, 136, 142, 142, 153, 153, 179, 179, 195, 195, 206, 206, 214, 214, 219, 219, 244, 244, 248, 248, 258, 258, 290, 290, 293, 293, 336, 336, 340, 340, 345, 345, 365, 365, 392, 392, 405, 405, 457, 457, 479, 479, 520, 520, 554, 554, 558, 558, 594, 594, 737, 737, 774, 774], "q = (1/2, 0, 0)": [93, 93, 99, 112, 116, 121, 126, 128, 130, 144, 155, 161, 173, 174, 198, 199, 207, 211, 214, 226, 226, 235, 235, 242, 249, 251, 254, 264, 268, 275, 311, 314, 321, 330, 342, 342, 347, 347, 379, 380, 385, 392, 406, 406, 449, 458, 478, 479, 539, 541, 546, 556, 569, 572, 587, 591, 742, 747, 769, 770], "q = (0, 1/2, 0)": [93, 93, 98, 98, 110, 110, 137, 138, 145, 145, 168, 168, 177, 177, 185, 185, 191, 191, 223, 223, 229, 229, 238, 238, 255, 255, 278, 278, 280, 280, 307, 307, 313, 314, 337, 337, 348, 348, 380, 380, 396, 396, 406, 406, 440, 441, 468, 468, 520, 520, 555, 555, 563, 563, 596, 596, 740, 748, 775, 776], "q = (1/2, 1/2, 0)": [103, 103, 106, 106, 110, 110, 138, 138, 145, 146, 149, 149, 166, 166, 179, 179, 192, 193, 208, 208, 219, 219, 226, 226, 266, 266, 277, 277, 287, 287, 302, 302, 330, 330, 346, 346, 362, 363, 376, 377, 387, 387, 393, 393, 446, 446, 482, 482, 506, 506, 530, 530, 563, 563, 588, 589, 749, 749, 765, 765]}, "dispersion_cm-1": {"(ζ, 0, 0)": {"ζ = 0": [0, 0, 0, 88, 102, 124, 133, 145, 150, 168, 169, 171, 173, 177, 183, 197, 198, 210, 214, 216, 228, 237, 240, 246, 254, 256, 259, 269, 290, 291, 298, 300, 304, 317, 347, 348, 351, 352, 355, 376, 403, 409, 411, 411, 430, 448, 452, 456, 499, 508, 520, 529, 533, 578, 606, 630, 710, 745, 764, 792], "ζ = 1/4*": [64, 70, 94, 104, 108, 126, 132, 133, 141, 152, 156, 166, 167, 183, 189, 190, 193, 205, 214, 216, 231, 234, 241, 248, 254, 261, 269, 275, 276, 281, 285, 311, 320, 327, 340, 343, 351, 356, 369, 371, 378, 395, 410, 418, 443, 458, 465, 466, 514, 523, 537, 542, 550, 568, 598, 616, 724, 747, 763, 786], "ζ = 1/2": [93, 93, 99, 112, 116, 121, 126, 128, 130, 144, 155, 161, 173, 174, 198, 199, 207, 211, 214, 226, 226, 235, 235, 242, 249, 251, 254, 264, 268, 275, 311, 314, 321, 330, 342, 342, 347, 347, 379, 380, 385, 392, 406, 406, 449, 458, 478, 479, 539, 541, 546, 556, 569, 572, 587, 591, 742, 747, 769, 770]}, "(0, ζ, 0)": {"ζ = 0": [0, 0, 0, 89, 102, 124, 134, 143, 150, 163, 168, 169, 173, 177, 183, 195, 207, 208, 211, 216, 220, 228, 237, 241, 249, 256, 268, 273, 284, 290, 298, 303, 310, 341, 345, 351, 352, 355, 356, 385, 389, 405, 409, 411, 425, 430, 452, 456, 499, 514, 524, 526, 540, 578, 606, 630, 719, 745, 764, 792], "ζ = 1/4*": [55, 58, 96, 103, 108, 119, 127, 148, 151, 152, 159, 162, 166, 174, 179, 193, 200, 207, 212, 218, 222, 236, 239, 247, 255, 257, 265, 272, 285, 290, 300, 311, 311, 330, 338, 340, 345, 354, 366, 390, 394, 394, 405, 422, 429, 430, 462, 463, 519, 520, 524, 532, 555, 575, 597, 621, 728, 747, 764, 790], "ζ = 1/2": [93, 93, 98, 98, 110, 110, 137, 138, 145, 145, 168, 168, 177, 177, 185, 185, 191, 191, 223, 223, 229, 229, 238, 238, 255, 255, 278, 278, 280, 280, 307, 307, 313, 314, 337, 337, 348, 348, 380, 380, 396, 396, 406, 406, 440, 441, 468, 468, 520, 520, 555, 555, 563, 563, 596, 596, 740, 748, 775, 776]}, "(0, 0, ζ)": {"ζ = 0": [0, 0, 0, 88, 105, 124, 133, 149, 150, 167, 168, 169, 173, 177, 183, 195, 198, 210, 216, 219, 228, 237, 240, 246, 254, 256, 260, 270, 290, 292, 298, 300, 308, 317, 348, 351, 352, 355, 356, 385, 405, 409, 411, 411, 425, 430, 452, 456, 499, 508, 520, 533, 540, 578, 606, 630, 710, 745, 764, 792], "ζ = 1/4*": [36, 40, 77, 84, 98, 127, 133, 141, 151, 163, 171, 175, 181, 183, 187, 188, 192, 200, 213, 214, 222, 233, 242, 253, 257, 258, 268, 270, 278, 291, 296, 301, 314, 316, 341, 344, 352, 359, 360, 378, 399, 400, 419, 424, 431, 437, 447, 460, 500, 507, 528, 536, 538, 574, 610, 627, 720, 744, 768, 789], "ζ = 1/2": [64, 64, 77, 77, 123, 123, 135, 135, 156, 156, 174, 174, 183, 183, 186, 186, 200, 200, 207, 207, 223, 223, 243, 243, 260, 260, 270, 270, 284, 284, 301, 301, 316, 316, 336, 336, 357, 357, 370, 370, 394, 394, 430, 430, 436, 436, 455, 455, 504, 504, 534, 534, 558, 558, 619, 619, 737, 737, 779, 779]}}, "density_of_states": {"bin_width_cm-1": 40, "percent_of_modes": [0, 1, 7, 9, 10, 10, 9, 7, 8, 7, 3, 6, 2, 6, 4, 1, 0, 0, 3, 3]}, "mean_frequency_cm-1": 331, "mean_frequency_by_element_cm-1": {"Ca": 207, "Hf": 164, "Mo": 251, "O": 413}, "debye_temperature_of_the_mean_frequency_K": 635, "widest_gap_cm-1": 71, "branch_groups": [{"branches": 48, "range_cm-1": [0, 483], "kinetic_energy_percent": {"O": 51, "Ca": 25, "Hf": 12, "Mo": 12}}, {"branches": 8, "range_cm-1": [499, 630], "kinetic_energy_percent": {"O": 97}}, {"branches": 2, "range_cm-1": [701, 750], "kinetic_energy_percent": {"O": 95}}, {"branches": 2, "range_cm-1": [761, 792], "kinetic_energy_percent": {"O": 98}}], "zero_point_energy_meV_per_atom": 61.5, "vibrational_free_energy_meV_per_atom": {"50 K": 61, "100 K": 60, "200 K": 51, "298 K": 34, "600 K": -55, "1000 K": -230}, "vibrational_entropy_J_per_K_mol_atoms": {"50 K": 1.0, "100 K": 4.6, "200 K": 13.0, "298 K": 20.2, "600 K": 35.5, "1000 K": 47.7}, "isochoric_heat_capacity_J_per_K_mol_atoms": {"50 K": 2.6, "100 K": 8.3, "200 K": 16.1, "298 K": 19.8, "600 K": 23.4, "1000 K": 24.3}, "isochoric_specific_heat_at_298_K_J_per_g_K": 0.439, "mean_on_site_force_constant_N_per_m": {"Ca": 117, "Hf": 382, "Mo": 442, "O": 190}, "rms_displacement_along_one_axis_at_298_K_Å": {"Ca": 0.083, "Hf": 0.056, "Mo": 0.053, "O": 0.081}, "rms_displacement_along_one_axis_at_0_K_Å": {"Ca": 0.049, "Hf": 0.027, "Mo": 0.03, "O": 0.057}, "rms_displacement_by_axis_at_298_K_Å": {"Ca": {"a": 0.082, "b": 0.078, "c": 0.088}, "Hf": {"a": 0.058, "b": 0.054, "c": 0.057}, "Mo": {"a": 0.053, "b": 0.052, "c": 0.053}, "O": {"a": 0.08, "b": 0.08, "c": 0.082}}}, "structure": {"cell": {"a": 5.532, "b": 5.695, "c": 9.623, "beta": 125.35}, "sites": [["Ca", "4e", 0.2651, 0.0512, 0.7493], ["Hf", "2a", 0, 0, 0], ["Mo", "2d", 0.5, 0, 0.5], ["O", "4e", 0.1538, 0.0337, 0.2541], ["O", "4e", 0.2551, 0.7063, 0.0563], ["O", "4e", 0.3553, 0.2087, 0.0521]], "relaxed_in": "r²SCAN+U (U = 2.7 eV on Mo)", "starting_structure": "a calculated one from the Alexandria database"}, "ground_state": {"method": "r²SCAN+U", "program": "dft", "energy_above_hull_meV_per_atom": 10, "magnetic_order": "antiferromagnetic"}, "notes_on_the_results": {"notes": ["The optical frequencies at Γ are without the shift of the longitudinal modes, which takes none above the highest.", "The zone's boundary is listed only where a wave doubles the cell. The softest mode there has 49% of its kinetic energy on Hf, 19% on Mo, 17% on O and 15% on Ca, and moves the atoms mostly along a. Hf moves furthest.", "The forces are those of its calculated antiferromagnetic order at 0 K."]}, "run_times": {"this_property": ["r²SCAN+U single point, 273 runs (spin-polarised): from 39 s (40 atoms, 64 k-points) to 5.8 min (80 atoms, 32 k-points) on 16 vCPUs, summing to 9.0 h.", "PBEsol+U single point, 2 runs (40 atoms, 16 k-points, spin-polarised): 42 to 67 s each on 4 vCPUs (AMD EPYC).", "PBEsol+U single point (40 atoms, 90 k-points, spin-polarised): 62 s on 16 vCPUs (AMD EPYC).", "PBEsol+U search for the lowest filling of the orbitals (40 atoms, 6 k-points, spin-polarised, light settings): 5.3 min on 4 vCPUs (AMD EPYC).", "PBEsol+U relaxation (40 atoms, 16 k-points, spin-polarised, 7 steps): 35 s on 16 vCPUs (AMD EPYC).", "PBEsol+U single point with band energies, 3 runs (40 atoms, 90 k-points, spin-polarised): from 1.7 min (bands at 49 k-points) to 2.6 min (bands at 75 k-points) on 16 vCPUs (AMD EPYC), summing to 6.4 min.", "PBEsol+U DFPT permittivity and Born charges with their ground state (40 atoms, 36 k-points, further k-points of its own for the field's response, spin-polarised): 5.1 min on 16 vCPUs (AMD EPYC).", "phonopy, phonon spectrum and thermal properties from given force constants (20 atoms): 6 s on 4 vCPUs (AMD EPYC).", "phonopy, phonon density of states from given force constants (20 atoms): 3 s on 4 vCPUs (AMD EPYC).", "phonopy, phonon dispersion from given force constants (20 atoms): 2 s on 4 vCPUs (AMD EPYC).", "Together these used 147 vCPU-hours."]}}